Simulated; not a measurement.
{"material": "amorphous Al₀.₆Pr₀.₄O₁.₅ on 4H-SiC", "family": "amorphous insulators on GaN and silicon carbide", "design": {"channel": "4H-SiC", "host": "Al", "guest": "Pr", "share": 0.4, "nitrogen": 0}, "what": "one periodic stack of amorphous Al₀.₆Pr₀.₄O₁.₅ and 4H-SiC(0001), with two interfaces", "formula": "Al24Pr16C120H24O72Si120", "method": "Quenched from the melt with the learned potential PET-MAD, and partly relaxed in r²SCAN (our DFT code) with the channel's inner planes held. The barriers use this stack's line-up, HSE06 edges for the channel, and dielectric-dependent PBE0 edges for the vibrating glass. The channel is two mirrored halves, whose backs are capped with hydrogen and face each other across a gap.", "check_against_measurements": {"summary": "Barriers for holes were compared with 18 photoemission values from three groups, mostly of simple oxides on GaN. A change of insulator within one group's values was 0.63 eV off, against 1.03 eV for predicting no change, but among the metal oxides alone it was hardly better than predicting no change. Barriers for electrons failed the same check (1.6 eV off, no better than no change), and oxynitrides, the interface's own dipole and the other properties are unchecked.", "properties": {"barrier for holes": {"bar": "missed, with an error in a change of 0.63 eV, where 0.5 was allowed and predicting no change gives 1.03", "least_change_taken_as_resolved": "0.65 eV"}}, "failed": {"barrier for electrons": "an error in a change of 1.63 eV, against a bar of 0.50 and 1.60 for predicting no change"}}, "known_limit": "Against 12 measured cases on GaN and SiC, ten of this method's conduction edges were within about 0.8 eV, as often high as low. MgO's was about 3 eV too low, and that of an oxide of Al and Ti 1.5 eV too high. So a change in the barrier for electrons between insulators was no better than predicting none. Where our DFT code holds a lanthanide's 4f shell in the core, it uses pslibrary's PAW files with an added f projector. That projector was set by agreement with VASP, so a repeat in VASP isn't wholly independent.", "caveats": ["The learned potential treated Pr as La. DFT has Pr with its 4f shell in the core, so the edges leave out any 4f levels.", "By our own rule, a cell is partly crystallised if its cations' strongest Bragg peak is over half a perfect crystal's. Glassy ones have 0.15 to 0.4 of it, and some lie between.", "The hybrid's gaps of these glasses can miss those of real films by about 2 eV either way. Silica's is 9.9 eV against a measured 8.9 (Afanas'ev and Stesmans, 2000), and MgO's barriers on GaN are 2.3 eV for holes and 0.1 for electrons, against a measured 1.2 and 2.8 (Supardan and colleagues, 2019)."], "against_photoemission": "This very pair wasn't compared. In the check's Al₂O₃ on 4H-SiC, the insulator's conduction edge over the channel's valence edge is 0.82 eV below one group's measured value, and the barrier for holes is 0.71 eV above one group's measured value. This design may miss by another amount.", "quench_ps": 13.8, "partly_crystallised": false, "strongest_bragg_peak_of_the_cations": 0.165, "barriers_ev": {"electrons": 1.033, "holes": 2.011}, "r2scan_gap_at_one_k_point_ev": 2.938, "largest_force_left_ev_angstrom": 0.103, "structure_from_learned_potential": {"lattice_angstrom": [[9.228, 5.328, 0.0], [-9.228, 5.328, 0.0], [0.0, 0.0, 45.025]], "sites_fractional": [["Si", 0.9957, 0.5004, 0.6082], ["Si", 0.1635, 0.8308, 0.6108], ["Si", 0.9927, 0.0013, 0.609], ["Si", 0.1612, 0.3342, 0.6082], ["Si", 0.3313, 0.6692, 0.6079], ["Si", 0.3235, 0.1633, 0.6112], ["Si", 0.4906, 0.4982, 0.6081], ["Si", 0.6631, 0.835, 0.607], ["Si", 0.4936, 0.0002, 0.6082], ["Si", 0.6636, 0.331, 0.6086], ["Si", 0.8266, 0.6666, 0.612], ["Si", 0.8286, 0.1692, 0.6061], ["C", 0.1628, 0.6662, 0.595], ["C", 0.3275, 0.9999, 0.596], ["C", 0.1623, 0.1667, 0.5952], ["C", 0.3277, 0.5001, 0.5939], ["C", 0.4968, 0.8357, 0.5939], ["C", 0.4941, 0.3305, 0.5966], ["C", 0.6618, 0.6655, 0.5957], ["C", 0.8296, 0.0018, 0.5937], ["C", 0.6606, 0.1655, 0.5935], ["C", 0.8287, 0.5015, 0.5954], ["C", 0.9953, 0.8324, 0.5969], ["C", 0.9959, 0.3345, 0.5941], ["Si", 0.1658, 0.6667, 0.5529], ["Si", 0.332, 0.0001, 0.5533], ["Si", 0.1663, 0.1665, 0.553], ["Si", 0.3323, 0.5, 0.5524], ["Si", 0.4995, 0.8339, 0.5523], ["Si", 0.4986, 0.3322, 0.5534], ["Si", 0.6663, 0.6663, 0.5531], ["Si", 0.833, 0.0004, 0.5521], ["Si", 0.6654, 0.1663, 0.5521], ["Si", 0.8326, 0.5009, 0.5532], ["Si", 0.9991, 0.8327, 0.5538], ["Si", 0.9996, 0.3337, 0.5523], ["C", 0.1667, 0.5, 0.5389], ["C", 0.3333, 0.8333, 0.5389], ["C", 0.1667, 1.0, 0.5389], ["C", 0.3333, 0.3333, 0.5389], ["C", 0.5, 0.6667, 0.5389], ["C", 0.5, 0.1667, 0.5389], ["C", 0.6667, 0.5, 0.5389], ["C", 0.8333, 0.8333, 0.5389], ["C", 0.6667, 1.0, 0.5389], ["C", 0.8333, 0.3333, 0.5389], ["C", 0.0, 0.6667, 0.5389], ["C", 0.0, 0.1667, 0.5389], ["Si", 0.1667, 0.5, 0.4968], ["Si", 0.3333, 0.8333, 0.4968], ["Si", 0.1667, 1.0, 0.4968], ["Si", 0.3333, 0.3333, 0.4968], ["Si", 0.5, 0.6667, 0.4968], ["Si", 0.5, 0.1667, 0.4968], ["Si", 0.6667, 0.5, 0.4968], ["Si", 0.8333, 0.8333, 0.4968], ["Si", 0.6667, 1.0, 0.4968], ["Si", 0.8333, 0.3333, 0.4968], ["Si", 0.0, 0.6667, 0.4968], ["Si", 0.0, 0.1667, 0.4968], ["C", 0.1667, 0.6667, 0.4828], ["C", 0.3333, 0.0, 0.4828], ["C", 0.1667, 0.1667, 0.4828], ["C", 0.3333, 0.5, 0.4828], ["C", 0.5, 0.8333, 0.4828], ["C", 0.5, 0.3333, 0.4828], ["C", 0.6667, 0.6667, 0.4828], ["C", 0.8333, 0.0, 0.4828], ["C", 0.6667, 0.1667, 0.4828], ["C", 0.8333, 0.5, 0.4828], ["C", 0.0, 0.8333, 0.4828], ["C", 0.0, 0.3333, 0.4828], ["Si", 0.1667, 0.6667, 0.4409], ["Si", 0.3333, 0.0, 0.4409], ["Si", 0.1667, 0.1667, 0.4409], ["Si", 0.3333, 0.5, 0.4409], ["Si", 0.5, 0.8333, 0.4409], ["Si", 0.5, 0.3333, 0.4409], ["Si", 0.6667, 0.6667, 0.4409], ["Si", 0.8333, 0.0, 0.4409], ["Si", 0.6667, 0.1667, 0.4409], ["Si", 0.8333, 0.5, 0.4409], ["Si", 0.0, 0.8333, 0.4409], ["Si", 0.0, 0.3333, 0.4409], ["C", 1.0, 0.5, 0.427], ["C", 0.1667, 0.8333, 0.427], ["C", 0.0, 0.0, 0.427], ["C", 0.1667, 0.3333, 0.427], ["C", 0.3333, 0.6667, 0.427], ["C", 0.3333, 0.1667, 0.427], ["C", 0.5, 0.5, 0.427], ["C", 0.6667, 0.8333, 0.427], ["C", 0.5, 1.0, 0.427], ["C", 0.6667, 0.3333, 0.427], ["C", 0.8333, 0.6667, 0.427], ["C", 0.8333, 0.1667, 0.427], ["Si", 1.0, 0.5, 0.385], ["Si", 0.1667, 0.8333, 0.385], ["Si", 0.0, 0.0, 0.385], ["Si", 0.1667, 0.3333, 0.385], ["Si", 0.3333, 0.6667, 0.385], ["Si", 0.3333, 0.1667, 0.385], ["Si", 0.5, 0.5, 0.385], ["Si", 0.6667, 0.8333, 0.385], ["Si", 0.5, 1.0, 0.385], ["Si", 0.6667, 0.3333, 0.385], ["Si", 0.8333, 0.6667, 0.385], ["Si", 0.8333, 0.1667, 0.385], ["C", 0.1667, 0.6667, 0.371], ["C", 0.3333, 0.0, 0.371], ["C", 0.1667, 0.1667, 0.371], ["C", 0.3333, 0.5, 0.371], ["C", 0.5, 0.8333, 0.371], ["C", 0.5, 0.3333, 0.371], ["C", 0.6667, 0.6667, 0.371], ["C", 0.8333, 0.0, 0.371], ["C", 0.6667, 0.1667, 0.371], ["C", 0.8333, 0.5, 0.371], ["C", 0.0, 0.8333, 0.371], ["C", 0.0, 0.3333, 0.371], ["H", 0.1667, 0.6667, 0.3472], ["H", 0.3333, 0.0, 0.3472], ["H", 0.1667, 0.1667, 0.3472], ["H", 0.3333, 0.5, 0.3472], ["H", 0.5, 0.8333, 0.3472], ["H", 0.5, 0.3333, 0.3472], ["H", 0.6667, 0.6667, 0.3472], ["H", 0.8333, 0.0, 0.3472], ["H", 0.6667, 0.1667, 0.3472], ["H", 0.8333, 0.5, 0.3472], ["H", 0.0, 0.8333, 0.3472], ["H", 0.0, 0.3333, 0.3472], ["Si", 0.0101, 0.5021, 0.9981], ["Si", 0.1716, 0.8375, 0.0006], ["Si", 0.0006, 0.9991, 0.9999], ["Si", 0.1666, 0.3346, 0.0012], ["Si", 0.3424, 0.6703, 0.0004], ["Si", 0.3328, 0.1676, 0.0011], ["Si", 0.4956, 0.4988, 0.0016], ["Si", 0.6734, 0.8371, 0.0002], ["Si", 0.5072, 0.0022, 0.9995], ["Si", 0.6635, 0.3346, 0.9996], ["Si", 0.8312, 0.6615, 0.9987], ["Si", 0.8371, 0.1713, 0.9996], ["C", 0.1727, 0.6695, 0.0131], ["C", 0.3393, 0.004, 0.0137], ["C", 0.1658, 0.1654, 0.0139], ["C", 0.333, 0.5015, 0.015], ["C", 0.5061, 0.8364, 0.0142], ["C", 0.4988, 0.334, 0.0145], ["C", 0.667, 0.6659, 0.0133], ["C", 0.8374, 0.0032, 0.0137], ["C", 0.6686, 0.1703, 0.0134], ["C", 0.8372, 0.4985, 0.012], ["C", 0.9986, 0.8314, 0.0132], ["C", 0.0019, 0.3359, 0.0144], ["Si", 0.1675, 0.6666, 0.0556], ["Si", 0.3348, 0.0009, 0.0559], ["Si", 0.166, 0.166, 0.0562], ["Si", 0.333, 0.5006, 0.0566], ["Si", 0.501, 0.834, 0.0561], ["Si", 0.4998, 0.3331, 0.0564], ["Si", 0.667, 0.6667, 0.0558], ["Si", 0.8343, 0.0007, 0.0559], ["Si", 0.6669, 0.1675, 0.0556], ["Si", 0.8344, 0.4995, 0.0552], ["Si", 0.9991, 0.8327, 0.0556], ["Si", 1.0, 0.3341, 0.056], ["C", 0.1667, 0.5, 0.0698], ["C", 0.3333, 0.8333, 0.0698], ["C", 0.1667, 1.0, 0.0698], ["C", 0.3333, 0.3333, 0.0698], ["C", 0.5, 0.6667, 0.0698], ["C", 0.5, 0.1667, 0.0698], ["C", 0.6667, 0.5, 0.0698], ["C", 0.8333, 0.8333, 0.0698], ["C", 0.6667, 1.0, 0.0698], ["C", 0.8333, 0.3333, 0.0698], ["C", 0.0, 0.6667, 0.0698], ["C", 0.0, 0.1667, 0.0698], ["Si", 0.1667, 0.5, 0.1118], ["Si", 0.3333, 0.8333, 0.1118], ["Si", 0.1667, 1.0, 0.1118], ["Si", 0.3333, 0.3333, 0.1118], ["Si", 0.5, 0.6667, 0.1118], ["Si", 0.5, 0.1667, 0.1118], ["Si", 0.6667, 0.5, 0.1118], ["Si", 0.8333, 0.8333, 0.1118], ["Si", 0.6667, 1.0, 0.1118], ["Si", 0.8333, 0.3333, 0.1118], ["Si", 0.0, 0.6667, 0.1118], ["Si", 0.0, 0.1667, 0.1118], ["C", 0.1667, 0.6667, 0.1259], ["C", 0.3333, 0.0, 0.1259], ["C", 0.1667, 0.1667, 0.1259], ["C", 0.3333, 0.5, 0.1259], ["C", 0.5, 0.8333, 0.1259], ["C", 0.5, 0.3333, 0.1259], ["C", 0.6667, 0.6667, 0.1259], ["C", 0.8333, 0.0, 0.1259], ["C", 0.6667, 0.1667, 0.1259], ["C", 0.8333, 0.5, 0.1259], ["C", 0.0, 0.8333, 0.1259], ["C", 0.0, 0.3333, 0.1259], ["Si", 0.1667, 0.6667, 0.1678], ["Si", 0.3333, 0.0, 0.1678], ["Si", 0.1667, 0.1667, 0.1678], ["Si", 0.3333, 0.5, 0.1678], ["Si", 0.5, 0.8333, 0.1678], ["Si", 0.5, 0.3333, 0.1678], ["Si", 0.6667, 0.6667, 0.1678], ["Si", 0.8333, 0.0, 0.1678], ["Si", 0.6667, 0.1667, 0.1678], ["Si", 0.8333, 0.5, 0.1678], ["Si", 0.0, 0.8333, 0.1678], ["Si", 0.0, 0.3333, 0.1678], ["C", 1.0, 0.5, 0.1816], ["C", 0.1667, 0.8333, 0.1816], ["C", 0.0, 0.0, 0.1816], ["C", 0.1667, 0.3333, 0.1816], ["C", 0.3333, 0.6667, 0.1816], ["C", 0.3333, 0.1667, 0.1816], ["C", 0.5, 0.5, 0.1816], ["C", 0.6667, 0.8333, 0.1816], ["C", 0.5, 1.0, 0.1816], ["C", 0.6667, 0.3333, 0.1816], ["C", 0.8333, 0.6667, 0.1816], ["C", 0.8333, 0.1667, 0.1816], ["Si", 1.0, 0.5, 0.2237], ["Si", 0.1667, 0.8333, 0.2237], ["Si", 0.0, 0.0, 0.2237], ["Si", 0.1667, 0.3333, 0.2237], ["Si", 0.3333, 0.6667, 0.2237], ["Si", 0.3333, 0.1667, 0.2237], ["Si", 0.5, 0.5, 0.2237], ["Si", 0.6667, 0.8333, 0.2237], ["Si", 0.5, 1.0, 0.2237], ["Si", 0.6667, 0.3333, 0.2237], ["Si", 0.8333, 0.6667, 0.2237], ["Si", 0.8333, 0.1667, 0.2237], ["C", 0.1667, 0.6667, 0.2377], ["C", 0.3333, 0.0, 0.2377], ["C", 0.1667, 0.1667, 0.2377], ["C", 0.3333, 0.5, 0.2377], ["C", 0.5, 0.8333, 0.2377], ["C", 0.5, 0.3333, 0.2377], ["C", 0.6667, 0.6667, 0.2377], ["C", 0.8333, 0.0, 0.2377], ["C", 0.6667, 0.1667, 0.2377], ["C", 0.8333, 0.5, 0.2377], ["C", 0.0, 0.8333, 0.2377], ["C", 0.0, 0.3333, 0.2377], ["H", 0.1667, 0.6667, 0.2615], ["H", 0.3333, 0.0, 0.2615], ["H", 0.1667, 0.1667, 0.2615], ["H", 0.3333, 0.5, 0.2615], ["H", 0.5, 0.8333, 0.2615], ["H", 0.5, 0.3333, 0.2615], ["H", 0.6667, 0.6667, 0.2615], ["H", 0.8333, 0.0, 0.2615], ["H", 0.6667, 0.1667, 0.2615], ["H", 0.8333, 0.5, 0.2615], ["H", 0.0, 0.8333, 0.2615], ["H", 0.0, 0.3333, 0.2615], ["O", 0.8108, 0.1721, 0.6433], ["O", 0.8394, 0.1513, 0.7614], ["O", 0.6651, 0.6295, 0.7936], ["O", 0.5489, 0.6642, 0.6913], ["O", 0.5428, 0.4824, 0.9167], ["O", 0.1102, 0.679, 0.8793], ["Pr", 0.9997, 0.665, 0.6828], ["Al", 0.4808, 0.3184, 0.9421], ["O", 0.6889, 0.9965, 0.6936], ["O", 0.5946, 0.5716, 0.8484], ["O", 0.135, 0.2087, 0.6967], ["O", 0.8206, 0.6463, 0.9624], ["Al", 0.7384, 0.1451, 0.8386], ["O", 0.5386, 0.7809, 0.8363], ["O", 0.0389, 0.5093, 0.9613], ["O", 0.7901, 0.4267, 0.694], ["O", 0.737, 0.1988, 0.8744], ["Al", 0.4709, 0.8397, 0.941], ["O", 0.0948, 0.1487, 0.8009], ["Pr", 0.7379, 0.8347, 0.8694], ["Pr", 0.3621, 0.3511, 0.8692], ["O", 0.8324, 0.5058, 0.8276], ["O", 0.4708, 0.4942, 0.6444], ["Al", 0.7352, 0.5792, 0.9261], ["Pr", 0.7257, 0.2213, 0.9262], ["Al", 0.6611, 0.0057, 0.6568], ["O", 0.3737, 0.6778, 0.9636], ["Pr", 0.7865, 0.8446, 0.6924], ["O", 0.6708, 0.8567, 0.6432], ["O", 0.0728, 0.2241, 0.8616], ["Al", 0.4278, 0.0843, 0.8313], ["O", 0.0024, 0.9949, 0.9612], ["O", 0.8086, 0.025, 0.8323], ["O", 0.0977, 0.9781, 0.7573], ["O", 0.5364, 0.7529, 0.9152], ["O", 0.3026, 0.1506, 0.6485], ["O", 0.5834, 0.085, 0.8178], ["O", 0.3447, 0.6774, 0.6437], ["O", 0.8795, 0.7785, 0.8404], ["Pr", 0.079, 0.2204, 0.7491], ["Pr", 0.0966, 0.7877, 0.8286], ["Al", 0.8395, 0.3406, 0.6647], ["O", 0.3254, 0.1783, 0.9635], ["O", 0.6343, 0.3328, 0.9628], ["Pr", 0.941, 0.4436, 0.8663], ["O", 0.465, 0.1921, 0.9132], ["Al", 0.991, 0.1731, 0.8269], ["O", 0.3544, 0.9605, 0.8618], ["O", 0.1618, 0.6058, 0.8256], ["O", 0.6747, 0.3238, 0.6449], ["O", 0.419, 0.6584, 0.785], ["Al", 0.1146, 0.3486, 0.6809], ["Al", 0.1215, 0.4245, 0.9389], ["O", 0.8171, 0.6659, 0.6489], ["Pr", 0.6368, 0.9286, 0.785], ["Al", 0.747, 0.607, 0.8268], ["O", 0.3363, 0.2486, 0.7662], ["Al", 0.2144, 0.0926, 0.7852], ["O", 0.4376, 0.2417, 0.8431], ["O", 0.668, 0.7931, 0.7448], ["O", 0.4774, 0.209, 0.714], ["O", 0.1781, 0.2165, 0.9149], ["O", 0.0117, 0.6925, 0.7808], ["Al", 0.6984, 0.6496, 0.7534], ["O", 0.6871, 0.8457, 0.9637], ["Al", 0.0183, 0.1899, 0.8986], ["O", 0.9833, 0.0125, 0.6451], ["Pr", 0.6976, 0.1755, 0.7262], ["O", 0.1797, 0.8536, 0.9654], ["Pr", 0.8986, 0.4371, 0.7829], ["O", 0.1637, 0.77, 0.7233], ["O", 0.2625, 0.5113, 0.6938], ["O", 0.9442, 0.3109, 0.6931], ["Pr", 0.5806, 0.4257, 0.6837], ["O", 0.8614, 0.0277, 0.9094], ["Al", 0.4024, 0.5872, 0.6664], ["O", 0.5035, 0.9378, 0.7441], ["O", 0.988, 0.3308, 0.9115], ["O", 0.1683, 0.3386, 0.9656], ["O", 0.277, 0.5176, 0.9149], ["O", 0.4756, 0.4811, 0.9652], ["Pr", 0.3255, 0.9747, 0.6923], ["O", 0.1567, 0.3343, 0.6441], ["Al", 0.0449, 0.7981, 0.7485], ["Pr", 0.4094, 0.6922, 0.733], ["O", 0.1745, 0.968, 0.9116], ["O", 0.0978, 0.9409, 0.6905], ["O", 0.5237, 0.9958, 0.9631], ["O", 0.984, 0.4878, 0.6448], ["O", 0.84, 0.1768, 0.9641], ["Al", 0.2432, 0.5379, 0.8015], ["O", 0.1724, 0.8218, 0.6467], ["O", 0.5029, 0.003, 0.6454], ["O", 0.2801, 0.003, 0.8065], ["O", 0.5653, 0.4881, 0.7364], ["O", 0.3269, 0.4794, 0.8284], ["Al", 0.8331, 0.904, 0.9383], ["O", 0.8639, 0.7085, 0.7314], ["O", 0.3674, 0.8685, 0.9146], ["O", 0.8205, 0.4904, 0.9106], ["O", 0.1315, 0.4418, 0.7715], ["Al", 0.1708, 0.0847, 0.9386], ["Pr", 0.3441, 0.7191, 0.8716], ["Al", 0.1336, 0.0929, 0.6688], ["O", 0.9083, 0.2878, 0.823], ["Al", 0.4443, 0.5779, 0.9343], ["O", 0.8219, 0.763, 0.9145], ["Pr", 0.0575, 0.7196, 0.9264], ["Al", 0.5028, 0.3093, 0.7493], ["O", 0.6606, 0.315, 0.7634], ["Al", 0.3498, 0.0131, 0.8995], ["Al", 0.5067, 0.6165, 0.8174]]}, "structure_after_r2scan": {"lattice_angstrom": [[9.228, 5.328, 0.0], [-9.228, 5.328, 0.0], [0.0, 0.0, 45.025]], "sites_fractional": [["Si", 0.9971, 0.4992, 0.6083], ["Si", 0.1654, 0.8296, 0.6107], ["Si", 0.9933, 0.0003, 0.609], ["Si", 0.1619, 0.3326, 0.6089], ["Si", 0.333, 0.6668, 0.6085], ["Si", 0.3244, 0.1616, 0.6112], ["Si", 0.4916, 0.4956, 0.6085], ["Si", 0.6638, 0.8324, 0.607], ["Si", 0.495, 0.9987, 0.6082], ["Si", 0.6648, 0.3303, 0.6087], ["Si", 0.8283, 0.6663, 0.6122], ["Si", 0.8289, 0.1673, 0.6063], ["C", 0.1645, 0.6649, 0.5952], ["C", 0.3289, 0.9989, 0.596], ["C", 0.163, 0.1657, 0.5954], ["C", 0.3286, 0.4981, 0.5943], ["C", 0.4975, 0.8338, 0.594], ["C", 0.4949, 0.3287, 0.5966], ["C", 0.6625, 0.6635, 0.5958], ["C", 0.83, 0.0002, 0.5938], ["C", 0.6615, 0.1646, 0.5936], ["C", 0.8302, 0.5012, 0.5956], ["C", 0.9967, 0.8321, 0.597], ["C", 0.9967, 0.3328, 0.5944], ["Si", 0.1662, 0.6663, 0.5531], ["Si", 0.3324, 0.9999, 0.5534], ["Si", 0.1664, 0.1664, 0.5532], ["Si", 0.3323, 0.4996, 0.5527], ["Si", 0.4995, 0.8335, 0.5525], ["Si", 0.4986, 0.3318, 0.5535], ["Si", 0.6663, 0.6659, 0.5532], ["Si", 0.8331, 0.0002, 0.5523], ["Si", 0.6654, 0.1661, 0.5522], ["Si", 0.8328, 0.5009, 0.5533], ["Si", 0.9993, 0.8325, 0.5539], ["Si", 0.9997, 0.3334, 0.5525], ["C", 0.1667, 0.5, 0.5389], ["C", 0.3333, 0.8333, 0.5389], ["C", 0.1667, 1.0, 0.5389], ["C", 0.3333, 0.3333, 0.5389], ["C", 0.5, 0.6667, 0.5389], ["C", 0.5, 0.1667, 0.5389], ["C", 0.6667, 0.5, 0.5389], ["C", 0.8333, 0.8333, 0.5389], ["C", 0.6667, 1.0, 0.5389], ["C", 0.8333, 0.3333, 0.5389], ["C", 0.0, 0.6667, 0.5389], ["C", 0.0, 0.1667, 0.5389], ["Si", 0.1667, 0.5, 0.4968], ["Si", 0.3333, 0.8333, 0.4968], ["Si", 0.1667, 1.0, 0.4968], ["Si", 0.3333, 0.3333, 0.4968], ["Si", 0.5, 0.6667, 0.4968], ["Si", 0.5, 0.1667, 0.4968], ["Si", 0.6667, 0.5, 0.4968], ["Si", 0.8333, 0.8333, 0.4968], ["Si", 0.6667, 1.0, 0.4968], ["Si", 0.8333, 0.3333, 0.4968], ["Si", 0.0, 0.6667, 0.4968], ["Si", 0.0, 0.1667, 0.4968], ["C", 0.1667, 0.6667, 0.4828], ["C", 0.3333, 0.0, 0.4828], ["C", 0.1667, 0.1667, 0.4828], ["C", 0.3333, 0.5, 0.4828], ["C", 0.5, 0.8333, 0.4828], ["C", 0.5, 0.3333, 0.4828], ["C", 0.6667, 0.6667, 0.4828], ["C", 0.8333, 0.0, 0.4828], ["C", 0.6667, 0.1667, 0.4828], ["C", 0.8333, 0.5, 0.4828], ["C", 0.0, 0.8333, 0.4828], ["C", 0.0, 0.3333, 0.4828], ["Si", 0.1667, 0.6667, 0.4409], ["Si", 0.3333, 0.0, 0.4409], ["Si", 0.1667, 0.1667, 0.4409], ["Si", 0.3333, 0.5, 0.4409], ["Si", 0.5, 0.8333, 0.4409], ["Si", 0.5, 0.3333, 0.4409], ["Si", 0.6667, 0.6667, 0.4409], ["Si", 0.8333, 0.0, 0.4409], ["Si", 0.6667, 0.1667, 0.4409], ["Si", 0.8333, 0.5, 0.4409], ["Si", 0.0, 0.8333, 0.4409], ["Si", 0.0, 0.3333, 0.4409], ["C", 1.0, 0.5, 0.427], ["C", 0.1667, 0.8333, 0.427], ["C", 0.0, 0.0, 0.427], ["C", 0.1667, 0.3333, 0.427], ["C", 0.3333, 0.6667, 0.427], ["C", 0.3333, 0.1667, 0.427], ["C", 0.5, 0.5, 0.427], ["C", 0.6667, 0.8333, 0.427], ["C", 0.5, 1.0, 0.427], ["C", 0.6667, 0.3333, 0.427], ["C", 0.8333, 0.6667, 0.427], ["C", 0.8333, 0.1667, 0.427], ["Si", 1.0, 0.5, 0.385], ["Si", 0.1667, 0.8333, 0.385], ["Si", 0.0, 0.0, 0.385], ["Si", 0.1667, 0.3333, 0.385], ["Si", 0.3333, 0.6667, 0.385], ["Si", 0.3333, 0.1667, 0.385], ["Si", 0.5, 0.5, 0.385], ["Si", 0.6667, 0.8333, 0.385], ["Si", 0.5, 1.0, 0.385], ["Si", 0.6667, 0.3333, 0.385], ["Si", 0.8333, 0.6667, 0.385], ["Si", 0.8333, 0.1667, 0.385], ["C", 0.1667, 0.6667, 0.371], ["C", 0.3333, 0.0, 0.371], ["C", 0.1667, 0.1667, 0.371], ["C", 0.3333, 0.5, 0.371], ["C", 0.5, 0.8333, 0.371], ["C", 0.5, 0.3333, 0.371], ["C", 0.6667, 0.6667, 0.371], ["C", 0.8333, 0.0, 0.371], ["C", 0.6667, 0.1667, 0.371], ["C", 0.8333, 0.5, 0.371], ["C", 0.0, 0.8333, 0.371], ["C", 0.0, 0.3333, 0.371], ["H", 0.1667, 0.6667, 0.3472], ["H", 0.3333, 0.0, 0.3472], ["H", 0.1667, 0.1667, 0.3472], ["H", 0.3333, 0.5, 0.3472], ["H", 0.5, 0.8333, 0.3472], ["H", 0.5, 0.3333, 0.3472], ["H", 0.6667, 0.6667, 0.3472], ["H", 0.8333, 0.0, 0.3472], ["H", 0.6667, 0.1667, 0.3472], ["H", 0.8333, 0.5, 0.3472], ["H", 0.0, 0.8333, 0.3472], ["H", 0.0, 0.3333, 0.3472], ["Si", 0.0121, 0.5014, 0.9977], ["Si", 0.1713, 0.8403, 0.9994], ["Si", 0.0013, 0.9971, 0.9996], ["Si", 0.1689, 0.3332, 0.0009], ["Si", 0.3452, 0.6695, 0.9996], ["Si", 0.3359, 0.1664, 0.0014], ["Si", 0.4972, 0.497, 0.0013], ["Si", 0.6743, 0.8373, 0.0001], ["Si", 0.5086, 0.0008, 0.9996], ["Si", 0.6651, 0.3321, 0.9991], ["Si", 0.8323, 0.6596, 0.999], ["Si", 0.8378, 0.1711, 0.999], ["C", 0.1747, 0.6716, 0.0118], ["C", 0.3398, 0.0017, 0.0137], ["C", 0.1675, 0.1639, 0.0136], ["C", 0.3347, 0.5007, 0.0148], ["C", 0.5071, 0.8349, 0.0143], ["C", 0.5014, 0.3334, 0.0146], ["C", 0.6682, 0.6659, 0.013], ["C", 0.8386, 0.0028, 0.0134], ["C", 0.6697, 0.1692, 0.0136], ["C", 0.8386, 0.4967, 0.012], ["C", 0.9989, 0.8299, 0.0134], ["C", 0.0039, 0.3353, 0.0141], ["Si", 0.1681, 0.6674, 0.055], ["Si", 0.3348, 0.0002, 0.0558], ["Si", 0.1661, 0.1656, 0.0559], ["Si", 0.3333, 0.5005, 0.0563], ["Si", 0.5012, 0.8335, 0.056], ["Si", 0.5002, 0.3329, 0.0562], ["Si", 0.6669, 0.6668, 0.0556], ["Si", 0.8344, 0.0006, 0.0556], ["Si", 0.6671, 0.1674, 0.0555], ["Si", 0.8347, 0.4988, 0.055], ["Si", 0.9992, 0.8324, 0.0555], ["Si", 0.0002, 0.334, 0.0557], ["C", 0.1667, 0.5, 0.0698], ["C", 0.3333, 0.8333, 0.0698], ["C", 0.1667, 1.0, 0.0698], ["C", 0.3333, 0.3333, 0.0698], ["C", 0.5, 0.6667, 0.0698], ["C", 0.5, 0.1667, 0.0698], ["C", 0.6667, 0.5, 0.0698], ["C", 0.8333, 0.8333, 0.0698], ["C", 0.6667, 1.0, 0.0698], ["C", 0.8333, 0.3333, 0.0698], ["C", 0.0, 0.6667, 0.0698], ["C", 0.0, 0.1667, 0.0698], ["Si", 0.1667, 0.5, 0.1118], ["Si", 0.3333, 0.8333, 0.1118], ["Si", 0.1667, 1.0, 0.1118], ["Si", 0.3333, 0.3333, 0.1118], ["Si", 0.5, 0.6667, 0.1118], ["Si", 0.5, 0.1667, 0.1118], ["Si", 0.6667, 0.5, 0.1118], ["Si", 0.8333, 0.8333, 0.1118], ["Si", 0.6667, 1.0, 0.1118], ["Si", 0.8333, 0.3333, 0.1118], ["Si", 0.0, 0.6667, 0.1118], ["Si", 0.0, 0.1667, 0.1118], ["C", 0.1667, 0.6667, 0.1259], ["C", 0.3333, 0.0, 0.1259], ["C", 0.1667, 0.1667, 0.1259], ["C", 0.3333, 0.5, 0.1259], ["C", 0.5, 0.8333, 0.1259], ["C", 0.5, 0.3333, 0.1259], ["C", 0.6667, 0.6667, 0.1259], ["C", 0.8333, 0.0, 0.1259], ["C", 0.6667, 0.1667, 0.1259], ["C", 0.8333, 0.5, 0.1259], ["C", 0.0, 0.8333, 0.1259], ["C", 0.0, 0.3333, 0.1259], ["Si", 0.1667, 0.6667, 0.1678], ["Si", 0.3333, 0.0, 0.1678], ["Si", 0.1667, 0.1667, 0.1678], ["Si", 0.3333, 0.5, 0.1678], ["Si", 0.5, 0.8333, 0.1678], ["Si", 0.5, 0.3333, 0.1678], ["Si", 0.6667, 0.6667, 0.1678], ["Si", 0.8333, 0.0, 0.1678], ["Si", 0.6667, 0.1667, 0.1678], ["Si", 0.8333, 0.5, 0.1678], ["Si", 0.0, 0.8333, 0.1678], ["Si", 0.0, 0.3333, 0.1678], ["C", 1.0, 0.5, 0.1816], ["C", 0.1667, 0.8333, 0.1816], ["C", 0.0, 0.0, 0.1816], ["C", 0.1667, 0.3333, 0.1816], ["C", 0.3333, 0.6667, 0.1816], ["C", 0.3333, 0.1667, 0.1816], ["C", 0.5, 0.5, 0.1816], ["C", 0.6667, 0.8333, 0.1816], ["C", 0.5, 1.0, 0.1816], ["C", 0.6667, 0.3333, 0.1816], ["C", 0.8333, 0.6667, 0.1816], ["C", 0.8333, 0.1667, 0.1816], ["Si", 1.0, 0.5, 0.2237], ["Si", 0.1667, 0.8333, 0.2237], ["Si", 0.0, 0.0, 0.2237], ["Si", 0.1667, 0.3333, 0.2237], ["Si", 0.3333, 0.6667, 0.2237], ["Si", 0.3333, 0.1667, 0.2237], ["Si", 0.5, 0.5, 0.2237], ["Si", 0.6667, 0.8333, 0.2237], ["Si", 0.5, 1.0, 0.2237], ["Si", 0.6667, 0.3333, 0.2237], ["Si", 0.8333, 0.6667, 0.2237], ["Si", 0.8333, 0.1667, 0.2237], ["C", 0.1667, 0.6667, 0.2377], ["C", 0.3333, 0.0, 0.2377], ["C", 0.1667, 0.1667, 0.2377], ["C", 0.3333, 0.5, 0.2377], ["C", 0.5, 0.8333, 0.2377], ["C", 0.5, 0.3333, 0.2377], ["C", 0.6667, 0.6667, 0.2377], ["C", 0.8333, 0.0, 0.2377], ["C", 0.6667, 0.1667, 0.2377], ["C", 0.8333, 0.5, 0.2377], ["C", 0.0, 0.8333, 0.2377], ["C", 0.0, 0.3333, 0.2377], ["H", 0.1667, 0.6667, 0.2615], ["H", 0.3333, 0.0, 0.2615], ["H", 0.1667, 0.1667, 0.2615], ["H", 0.3333, 0.5, 0.2615], ["H", 0.5, 0.8333, 0.2615], ["H", 0.5, 0.3333, 0.2615], ["H", 0.6667, 0.6667, 0.2615], ["H", 0.8333, 0.0, 0.2615], ["H", 0.6667, 0.1667, 0.2615], ["H", 0.8333, 0.5, 0.2615], ["H", 0.0, 0.8333, 0.2615], ["H", 0.0, 0.3333, 0.2615], ["O", 0.8102, 0.1681, 0.6434], ["O", 0.865, 0.1397, 0.7615], ["O", 0.6976, 0.6238, 0.7939], ["O", 0.5546, 0.6496, 0.6917], ["O", 0.5435, 0.4639, 0.9165], ["O", 0.132, 0.6605, 0.8817], ["Pr", 0.0064, 0.6644, 0.6828], ["Al", 0.4792, 0.3018, 0.9416], ["O", 0.6879, 0.983, 0.6936], ["O", 0.6261, 0.5571, 0.8488], ["O", 0.1388, 0.2046, 0.6977], ["O", 0.8198, 0.6411, 0.9629], ["Al", 0.7621, 0.1331, 0.8388], ["O", 0.5639, 0.7638, 0.8382], ["O", 0.0455, 0.5111, 0.9606], ["O", 0.8015, 0.432, 0.6935], ["O", 0.7594, 0.1959, 0.8735], ["Al", 0.5106, 0.8415, 0.9424], ["O", 0.1235, 0.1376, 0.803], ["Pr", 0.7652, 0.8201, 0.8688], ["Pr", 0.3866, 0.3356, 0.8696], ["O", 0.8721, 0.501, 0.8276], ["O", 0.4725, 0.4858, 0.6448], ["Al", 0.7345, 0.5623, 0.9273], ["Pr", 0.7314, 0.2212, 0.9243], ["Al", 0.6632, 0.0002, 0.657], ["O", 0.3838, 0.6773, 0.963], ["Pr", 0.7947, 0.8375, 0.6907], ["O", 0.6723, 0.8515, 0.6432], ["O", 0.0978, 0.2253, 0.8636], ["Al", 0.449, 0.0629, 0.8309], ["O", 0.0009, 0.9856, 0.9613], ["O", 0.8365, 0.0145, 0.8341], ["O", 0.119, 0.9709, 0.7582], ["O", 0.5517, 0.7324, 0.915], ["O", 0.3021, 0.1461, 0.6487], ["O", 0.606, 0.0646, 0.8179], ["O", 0.35, 0.6719, 0.6443], ["O", 0.9122, 0.7672, 0.841], ["Pr", 0.103, 0.204, 0.7508], ["Pr", 0.1247, 0.768, 0.8286], ["Al", 0.8424, 0.3397, 0.6648], ["O", 0.3326, 0.1684, 0.9641], ["O", 0.6375, 0.3283, 0.9623], ["Pr", 0.9787, 0.4264, 0.8653], ["O", 0.4742, 0.1818, 0.9123], ["Al", 0.0184, 0.162, 0.8287], ["O", 0.3659, 0.9351, 0.8606], ["O", 0.1894, 0.585, 0.8278], ["O", 0.6767, 0.3227, 0.645], ["O", 0.4484, 0.6478, 0.7862], ["Al", 0.1172, 0.3455, 0.6821], ["Al", 0.1255, 0.4211, 0.939], ["O", 0.8221, 0.6677, 0.6494], ["Pr", 0.6668, 0.9133, 0.786], ["Al", 0.7795, 0.5958, 0.8271], ["O", 0.3629, 0.2358, 0.7671], ["Al", 0.2405, 0.0807, 0.7863], ["O", 0.458, 0.2175, 0.8438], ["O", 0.692, 0.7829, 0.744], ["O", 0.4978, 0.2008, 0.7139], ["O", 0.1916, 0.1857, 0.9169], ["O", 0.0479, 0.6818, 0.7791], ["Al", 0.7246, 0.641, 0.7531], ["O", 0.6863, 0.8504, 0.9625], ["Al", 0.0383, 0.1764, 0.9008], ["O", 0.9831, 0.0121, 0.6452], ["Pr", 0.7135, 0.16, 0.7277], ["O", 0.1719, 0.8696, 0.9638], ["Pr", 0.9291, 0.4252, 0.7831], ["O", 0.1888, 0.776, 0.7204], ["O", 0.2683, 0.507, 0.6949], ["O", 0.9428, 0.3015, 0.6928], ["Pr", 0.5872, 0.4201, 0.6842], ["O", 0.8741, 0.0119, 0.9081], ["Al", 0.4057, 0.5794, 0.667], ["O", 0.5327, 0.9289, 0.748], ["O", 0.9978, 0.3144, 0.9122], ["O", 0.174, 0.3386, 0.9655], ["O", 0.2812, 0.508, 0.9146], ["O", 0.4798, 0.4759, 0.9651], ["Pr", 0.3306, 0.9753, 0.689], ["O", 0.1579, 0.3314, 0.6449], ["Al", 0.0712, 0.7928, 0.748], ["Pr", 0.4329, 0.6856, 0.7345], ["O", 0.192, 0.9437, 0.9097], ["O", 0.0926, 0.9354, 0.6901], ["O", 0.5275, 0.9917, 0.9638], ["O", 0.987, 0.4872, 0.645], ["O", 0.8412, 0.1789, 0.9636], ["Al", 0.2729, 0.5226, 0.8026], ["O", 0.1773, 0.8219, 0.6465], ["O", 0.5053, 0.9996, 0.6455], ["O", 0.3021, 0.9829, 0.8059], ["O", 0.5866, 0.4802, 0.7368], ["O", 0.3578, 0.4613, 0.8284], ["Al", 0.8381, 0.8915, 0.938], ["O", 0.8893, 0.7028, 0.7312], ["O", 0.4334, 0.8892, 0.9126], ["O", 0.8256, 0.4781, 0.9119], ["O", 0.1614, 0.4304, 0.7721], ["Al", 0.1807, 0.0442, 0.9403], ["Pr", 0.3733, 0.7129, 0.8742], ["Al", 0.1329, 0.0899, 0.6689], ["O", 0.9337, 0.273, 0.8224], ["Al", 0.4454, 0.5633, 0.9341], ["O", 0.8326, 0.7481, 0.9151], ["Pr", 0.0505, 0.7004, 0.9253], ["Al", 0.5292, 0.3019, 0.7496], ["O", 0.6909, 0.3131, 0.7633], ["Al", 0.3703, 0.0008, 0.898], ["Al", 0.5362, 0.6025, 0.8185]]}, "definitions": "The barrier for holes is the channel's valence edge less the insulator's, and that for electrons is the insulator's conduction edge less the channel's. By our own rule, the glass's valence edge passes over one filled level for every 20 anions, which in oxides usually puts it 0.2 to 0.7 eV under the highest, and with nitrogen can put it further. Its conduction edge passes over up to as many empty levels that are spread over fewer than ten atoms.", "run_times": ["r²SCAN and HSE06 on the channel's crystal in our DFT code (8 atoms): 8 s on 16 vCPUs (Intel Xeon).", "melt, quench and vibrations of the glass with PET-MAD, 6 runs (105 atoms): 2,130 to 2,552 s each on 4 vCPUs (AMD EPYC).", "r²SCAN relaxation of the glass in our DFT code, 6 runs (105 atoms): 150 to 435 s each on 16 vCPUs (AMD EPYC, Intel Xeon).", "levels of the glass in our DFT code, once with HSE06 and twice with dielectric-dependent PBE0, 6 runs (105 atoms): 235 to 330 s each on 16 vCPUs (AMD EPYC).", "melt and quench of the insulator on the channel with PET-MAD, 10 runs (280 atoms): 670 to 3,869 s each on 16 vCPUs (AMD EPYC, Intel Xeon).", "r²SCAN relaxation of the stack in our DFT code, 10 runs (376 atoms): 255 to 521 s each on 16 vCPUs (AMD EPYC, Intel Xeon)."]}